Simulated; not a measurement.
{"step": "SiF3N(CH3)2* → N(CH3)2* + SiF3*", "face": "C54-TiSi₂(131)", "about": "Part of a network of reactions for the thermal atomic layer deposition of TiSi2 on itself. The slab was cut from the crystal at rev-vdW-DF2's lattice (a = 4.805, b = 8.267, c = 8.541 Å), and is 7.5 Å thick, with its lowest 50% of atoms held and Si and Ti outermost. In rev-vdW-DF2 its surface energy is 10% above that of the lowest face that was tried, (111), at chemical potentials midway between those of the film's equilibria with its two neighbouring solids. In rev-vdW-DF2's tests of this slab with Cl, CO and an adatom, a finer k-mesh than the energies' moved an energy of adsorption by up to 0.01 eV (0.8%), a wider cell (where the site was the same) by 0.008 eV (0.5%), and more held layers by 0.01 eV (0.7%), where the percentages are of those energies' mean size. By rev-vdW-DF2's static energies this ending would take up more Si even at the film's Si-poor limit, so a lone fragment here binds to a face that would probably be partly covered. The film is taken to be this form of the crystal, though it may grow in another, or be amorphous.", "method": "Plane-wave PAW DFT in our DFT code. rev-vdW-DF2 made the structures and vibrations, from starts that learned potentials proposed, and r²SCAN+rVV10, optB88-vdW and RPBE are single points on those structures. optB88-vdW is close kin to rev-vdW-DF2, so their agreement shows little, and RPBE has no dispersion, so it binds large fragments too weakly. A star marks what is adsorbed. Each fragment is alone in its cell on a clean face, where a film that grows is crowded and rough. Energies are electronic, with no zero-point energy unless they say so. The slab is Ti24Si48, with its lowest 36 atoms held, in a cell of 1.11 nm² by 25 Å, with a dipole correction. Its k-mesh is 2×2 shifted for structures and 3×3 shifted for energies, which are extrapolated from a Gaussian smearing of 0.2 eV. Each energy had a search for lower electronic states. rev-vdW-DF2's also tested for a magnet, and the other methods have spin only where it found one. Wavenumbers are with the slab held still, so by the reduced mass the stretch of a bond to one of its atoms is too low, by up to about half where that atom is much the lighter. Reactants and products are each at their lowest found, and apart, from runs that aren't among those timed here. For a metal complex that any cycle doses, a whole silane, H2, O2, O3 and N2O, that is only among the forms in which it lands from the gas. Free molecules and solids were relaxed in rev-vdW-DF2 too, in cells and meshes of their own, and each method has one cutoff for them and the slab. Atoms count as bonded within 1.22 times the sum of their covalent radii plus 0.1 Å, and hollows of different stacking aren't told apart.", "search": "The learned potential PET-MAD began 18 scans and 40 guesses with the bonds half made, and refined the lowest, which it also tried at 24 other places. Another learned potential climbed from 32 copies of the lowest tops. DFT tried 3 of the lowest paths, and a lower one may exist. Moves between sites and conformers are taken to be faster than the step. One calculator jumped between all these structures, which is the likely cause of any warning on its trajectory's energy.", "known_errors": ["Against 15 barriers of small molecules on Ru, Rh, Ir and NiAl, derived from measurements (three are those of functionals that match molecular beams, one of them RPBE), the mean absolute error was 0.41 eV (46% of the mean size) in rev-vdW-DF2, 0.50 (55%) in r²SCAN+rVV10, 0.35 (39%) in optB88-vdW and 0.16 (18%) in RPBE. On average rev-vdW-DF2 put the 7 from the gas 0.56 eV (77%) too low, the 5 splittings on the surface 0.29 eV (31%) too low and the 3 recombinations 0.28 eV (22%) too high. In rev-vdW-DF2, 29 differences between them of over 0.2 eV (0.87 on average) were 58% off, and 86% had the right sign. So rev-vdW-DF2 missed our pass mark (0.2 eV and 25%, with differences under 50% off and 85% right in sign). RPBE met it. Trends between faces are barely tested. No measured case had a halogen, a precursor or a large ligand, or was on Mo or a silicide.", "A random 162 steps were searched again on PET-MAD alone, about three times as hard and from another seed. In rev-vdW-DF2 its top was over 0.1 eV lower (about 14% of a typical barrier) in 24, and that much higher in 11. Only 10 of the lower ones were converged saddles that lead to the products, and those were at most 0.5 eV lower.", "As a test of the program alone, VASP made r²SCAN+rVV10 single points on the same structures for 1099 steps of smaller fragments without spin. Its barriers differed from our DFT code's by a mean 0.004 eV (0.6% of their mean size), and by at most 0.03."], "outcome": "The top is a saddle that was converged on DFT's forces, with a negative curvature along its mode. DFT relaxations from its two sides gave the structures before and after it. Those could stop at 0.05 eV/Å, so either may be a shelf and no true minimum. It's the highest point of a path of several stages, not all of which DFT followed. The reactants are still whole on both sides of this saddle, so it only changes how they're bound. A further search went on from there towards the products, and its top lies 0.06 eV lower in rev-vdW-DF2.", "top_above_the_reactants_eV": {"rev-vdW-DF2": 0.25, "r²SCAN+rVV10": 0.28, "optB88-vdW": 0.26, "RPBE": 0.45, "range": "0.20 eV, 65% of their mean size (0.03 eV without RPBE)"}, "top_above_the_free_molecule_eV": {"rev-vdW-DF2": -0.84, "r²SCAN+rVV10": -0.94, "optB88-vdW": -0.94, "RPBE": 0.4, "range": "1.34 eV, 172% of their mean size (0.10 eV without RPBE)", "signs": "differ, but only by RPBE's"}, "reaction_energy_eV": {"rev-vdW-DF2": -0.8, "r²SCAN+rVV10": -0.75, "optB88-vdW": -0.72, "RPBE": -0.73, "range": "0.08 eV, 11% of their mean size (0.08 eV without RPBE)", "signs": "agree"}, "rates": {"about": "By transition-state theory, at kT/h over the highest in free energy of the top and the two sides, with no tunnelling, diffusion or count of equivalent paths. Where two fragments meet, a constant is per site, and is to be multiplied by both coverages. The adsorbate's atoms vibrate harmonically on a rigid slab, with imaginary modes and those under 50 cm⁻¹ raised to that, which understates the entropy of what is loosely bound.", "°C": [200, 300, 400], "forward": {"rev-vdW-DF2_zero_point_change_to_the_top_eV": -0.04, "rev-vdW-DF2_prefactor_over_the_top_at_300_°C_per_s": "1.1e+12", "log10_rate_constant_per_s": {"rev-vdW-DF2": [9.8, 10.3, 10.5], "r²SCAN+rVV10": [9.5, 10.0, 10.3], "optB88-vdW": [9.7, 10.2, 10.5], "RPBE": [7.7, 8.5, 9.0], "range": [2.1, 1.8, 1.5], "range_without_RPBE": [0.3, 0.3, 0.2]}}, "backward": {"rev-vdW-DF2_zero_point_change_to_the_top_eV": 0.07, "rev-vdW-DF2_prefactor_over_the_top_at_300_°C_per_s": "4.3e+11", "log10_rate_constant_per_s": {"rev-vdW-DF2": [-0.2, 1.8, 3.2], "r²SCAN+rVV10": [-0.1, 1.9, 3.3], "optB88-vdW": [0.5, 2.4, 3.7], "RPBE": [-1.6, 0.6, 2.2], "range": [2.1, 1.8, 1.5], "range_without_RPBE": [0.7, 0.6, 0.5]}}, "from_the_gas": {"about": "Of an ideal gas that is trapped at every collision, and then either leaves or takes this step, on 15 sites a nm².", "collisions_per_site_and_s_at_10_Pa": [7100.0, 6500.0, 6000.0], "log10_chance_per_collision": {"rev-vdW-DF2": [0.0, 0.0, -0.1], "r²SCAN+rVV10": [0.0, 0.0, 0.0], "optB88-vdW": [0.0, 0.0, 0.0], "RPBE": [-10.2, -9.4, -8.7], "range": [10.2, 9.4, 8.7], "range_without_RPBE": [0.0, 0.0, 0.1]}}}, "in_rev-vdW-DF2": {"apart": {"SiF3N(CH3)2*": "N to 1 Ti", "N(CH3)2*": "N to 1 Ti", "SiF3*": "F to 1 Ti (×2); Si to 3 Si and 2 Ti"}, "along_the_path": {"before": {"eV_against_the_top_on_the_structures_mesh": -0.19, "parting_N5–Si10_Å": 1.76, "bonded": "N to 1 Ti"}, "top": {"eV_against_the_top_on_the_structures_mesh": 0.0, "parting_N5–Si10_Å": 1.85, "bonded": "N to 1 Ti; Si to 1 Si; F to 1 Ti"}, "after": {"eV_against_the_top_on_the_structures_mesh": -0.29, "parting_N5–Si10_Å": 1.94, "bonded": "C to 1 Ti; H to 1 Ti; N to 1 Ti; Si to 1 Si; F to 1 Ti"}}, "at_the_top": {"bonds_to_the_slab_Å": {"N5–Ti(s)": [2.24], "Si10–Si(s)": [2.78], "F12–Ti(s)": [2.26]}, "own_bonds_Å": {"C1–N5": 1.5, "N5–C6": 1.5, "N5–Si10": 1.85, "Si10–F11": 1.62, "Si10–F12": 1.68, "Si10–F13": 1.63}, "bader_charge_e": -0.38, "bader_charges_e": {"C1": 0.25, "N5": -1.38, "C6": 0.26, "Si10": 2.91, "F11": -0.87, "F12": -0.88, "F13": -0.84}, "work_function_eV": {"clean": 4.38, "with_it": 4.4}, "d_band_centre_of_the_bonded_atoms_when_clean_eV": 0.95, "largest_move_of_a_slab_atom_Å": 0.16, "wavenumbers_cm-1": "61i 53 60 78 109 132 156 169 205 233 254 271 292 316 396 414 478 568 655 764 817 845 982 1068 1080 1143 1194 1383 1409 1418 1432 1442 1454 2912 2931 2977 3001 3004 3020", "structure_Å": "C1 0.00 0.00 2.83; H2 -0.12 -0.07 3.93; H3 -0.61 0.83 2.45; H4 1.06 0.22 2.61; N5 -0.40 -1.29 2.18; C6 0.34 -2.40 2.85; H7 1.42 -2.28 2.65; H8 0.03 -3.37 2.42; H9 0.16 -2.40 3.93; Si10 -2.23 -1.47 2.36; F11 -3.55 -0.56 2.58; F12 -2.70 -3.01 1.87; F13 -2.13 -1.86 3.94; Ti(s) 0.26 -1.04 0.05; Si(s) -2.34 0.01 0.01; Ti(s) -3.31 -4.18 0.04"}}, "notes": ["SiF3N(CH3)2* is taken as it lands from the gas, with no full bond from its Si to the slab. A form with one may be much lower, and may be the one in which it lands on another face."], "run_times": ["a search for a fragment's poses with the learned potential PET-MAD (85 atoms): 762 s on 16 vCPUs (Intel Xeon).", "a search for a step's saddles with the learned potential PET-MAD, 2 runs (85 atoms): 1,096 to 1,967 s each on 16 vCPUs (AMD EPYC, Intel Xeon).", "rev-vdW-DF2 search for a saddle and its ends in our DFT code, with the learned potential PET-MAD choosing the steps, 3 runs (85 atoms): 350 to 2,013 s each on 16 vCPUs (AMD EPYC, Intel Xeon).", "rev-vdW-DF2 relaxation of a slab in our DFT code (72 atoms): 31 s on 16 vCPUs (AMD EPYC).", "rev-vdW-DF2 single point on a slab in our DFT code, with a search for lower electronic states, 3 runs (72 to 85 atoms): 14 to 344 s each on 16 vCPUs (AMD EPYC).", "r²SCAN+rVV10 single point on a slab in our DFT code, with a search for lower electronic states, 2 runs (72 to 85 atoms): 104 to 146 s each on 16 vCPUs (AMD EPYC).", "optB88-vdW single point on a slab in our DFT code, with a search for lower electronic states, 2 runs (72 to 85 atoms): 31 to 40 s each on 16 vCPUs (AMD EPYC).", "RPBE single point on a slab in our DFT code, with a search for lower electronic states, 2 runs (72 to 85 atoms): 30 to 40 s each on 16 vCPUs (AMD EPYC, Intel Xeon).", "searches for saddles and their ends with a learned potential, and not DFT (85 atoms): 29 s on one shared H100.", "rev-vdW-DF2 force constants of an adsorbate by finite differences in our DFT code, 3 runs (85 atoms): 246 to 1,152 s each on 16 vCPUs (AMD EPYC, Intel Xeon)."]}